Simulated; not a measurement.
{"formula": "Ni4Cu", "space_group": "I4/m", "property": "orbital make-up of the electronic states", "method": {"name": "r²SCAN, with Löwdin's projections of the states", "program": "our DFT code", "known_error": "In our tests on 61 crystals, our DFT code and VASP agreed within 0.05 eV on a centre and 1 point on a share nine times in ten, but another choice of orbitals often changes a share by 10 to 60% of itself, and typically moves a centre by 0.1 eV, or by 0.3 for an early metal's d and 0.7 for a metal's p."}, "notes": ["Our DFT code projects the states on free atoms' orbitals, made orthogonal by Löwdin's method, and our own script averages over energy, so counts and shares are approximate.", "A shell's centre is the mean energy of the middle 80% of its filled states, over all its element's atoms, and its marks are the means around their 10% and 90% points. Its count includes its share of the bonds, so a formally empty shell has one too.", "Energies are from the Fermi level, and states are counted down to −12 eV. A shell may have gaps between its marks, so its centre is a mean and needn't be a level. Weight in a distant band can pull a mark far out, and the centre too.", "Densities of states are of both spins, and are converged to about 5%, except beside narrow peaks and in dips. Those at the Fermi level are averaged over about 0.1 eV, so beside a steep edge they take in its tail.", "The rest of the states lies in shells that aren't named, such as most elements' outer s, or in no orbital, as between the atoms. Most metals' empty p shells aren't projected on, so their neighbours' counts and shares take in part of that weight.", "The remaining notes are on the crystal's structure and ground state.", "r²SCAN can give a metal moments that are too large, or that the real one lacks, and can choose the wrong order."], "structure": {"cell": {"a": 5.523, "c": 3.501}, "sites": [["Ni", "8h", 0.1978, 0.4005, 0], ["Cu", "2a", 0, 0, 0]], "relaxed_in": "r²SCAN", "starting_structure": "a calculated one from the Alexandria database"}, "values": {"filled_shells": {"Ni 3d": {"electrons_per_atom": 8.8, "centre_eV": -2.18, "lower_mark_eV": -4.2, "upper_mark_eV": -0.7}, "Cu 3d": {"electrons_per_atom": 9.7, "centre_eV": -3.1, "lower_mark_eV": -4.6, "upper_mark_eV": -1.3}}, "states_at_the_fermi_level_per_eV_per_atom": 0.94, "mean_states_per_eV_per_atom_in_ranges_from_the_fermi_level": {"−1.5 to 0 eV": 1.88, "−0.3 to 0 eV": 1.01, "0 to 0.3 eV": 1.04, "0 to 1.5 eV": 0.58}, "shares_at_the_fermi_level_percent": {"Ni 3d": 85, "Cu 3d": 5, "the rest": 10}, "states_at_the_fermi_level_per_eV_per_atom_of_its_element": {"Ni 3d": 1.0, "Cu 3d": 0.25}}, "ground_state": {"method": "r²SCAN", "program": "our DFT code", "energy_above_hull_meV_per_atom": 35, "magnetic_order": "ferromagnetic"}, "notes_on_the_results": {"notes": ["Within 1.5 eV of the Fermi level the density of states, per eV and atom and averaged over about 0.1 eV, is highest (3.47) at −1.05 eV. Within 1.5 eV of the Fermi level it is lowest (0.29) at the upper end of that range."]}, "run_times": {"this_property": ["Our DFT code, r²SCAN single point with density of states (5 atoms, 12×12×12 k-mesh, 22×22×22 k-mesh for the density of states, spin-polarised): 55 s on 16 vCPUs (AMD EPYC)."]}}